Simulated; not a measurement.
{"formula": "Fe5Co", "space_group": "P-1", "property": "magnetic ground state among collinear orders", "method": {"name": "r²SCAN", "program": "our DFT code", "known_error": "On metals of V to Ni other than oxides and halides in our tests, it told rightly whether a magnet has a net moment or is an antiferromagnet in 82 of 96, made strong magnets' net moments 14% too large on average, and gave moments to 13 of 22 that have no magnetic order. Its competing phases and elements may have used any of our builds. Put on one zero, their energies agreed within 0.13 meV per atom in nine of ten, but about one magnetic run in fifty ended in another state."}, "notes": ["The moments are spins alone, and a site's is that within a sphere whose radius is about 0.4 of its atom's shortest bond.", "A label such as Fe1 counts that element's sites, in the structure's order.", "Moments that are too large can reverse the polarisation's sign, as they do in iron.", "r²SCAN puts the magnetic metals Cr, Fe and Co too low in energy beside many of their compounds, so one that has been made can seem unstable, most of all where that element is among its competing phases.", "In our tests r²SCAN made most magnetic metals' net moments too large, a few by over half. A weak moment can be several times too large, and even a large one may not be real."], "caution": "Some of these results are doubtful; see the notes after them.", "values": {"magnetic_order": "ferromagnetic", "kind_of_order_is_decided_in_this_method": true, "net_moment_μB_per_formula_unit": 14.99, "magnetisation_T": 2.52, "site_moments_μB": {"Fe1": 2.79, "Fe2": 2.78, "Fe3": 2.77, "Co": 1.98}, "spin_polarisation_at_fermi_level_percent": -53, "list_of_orders": [{"order": "parallel spins", "energy_meV_per_magnetic_atom": 0}, {"order": "spins opposed in none of the Co–Fe2 pairs at 2.45 Å, none of the Co–Fe3 pairs at 2.45 Å, none of the Fe1–Fe2 pairs at 2.46 Å and all of the Fe3–Fe3 pairs at 2.46 Å", "energy_meV_per_magnetic_atom": 129}, {"order": "spins opposed in none of the Co–Fe2 pairs at 2.45 Å, half of the Co–Fe3 pairs at 2.45 Å, half of the Fe1–Fe2 pairs at 2.46 Å and none of the Fe3–Fe3 pairs at 2.46 Å", "energy_meV_per_magnetic_atom": 205}, {"order": "spins opposed in all of the Co–Fe2 pairs at 2.45 Å, all of the Co–Fe3 pairs at 2.45 Å, all of the Fe1–Fe2 pairs at 2.46 Å and none of the Fe3–Fe3 pairs at 2.46 Å (1.5 μB on Co)", "energy_meV_per_magnetic_atom": 287}]}, "structure": {"cell": {"a": 2.48, "b": 4.712, "c": 6.185, "alpha": 78.11, "beta": 82.28, "gamma": 79.74}, "sites": [["Fe", "1a", 0, 0, 0], ["Fe", "2i", 0.1727, 0.1679, 0.3312], ["Fe", "2i", 0.3393, 0.3335, 0.6679], ["Co", "1e", 0.5, 0.5, 0]], "relaxed_in": "r²SCAN", "starting_structure": "a calculated one from the Alexandria database"}, "ground_state": {"method": "r²SCAN", "program": "our DFT code", "energy_above_hull_meV_per_atom": 21}, "repeats": [{"of": "relaxation and ground state", "report": ["It gave no result. It was stopped before it finished."], "run_times": {"this_calculation": ["VASP, r²SCAN single point, 2 runs (6 atoms, light settings): 4.7 min (80 k-points, spin-polarised) and 33 min (392 k-points) on 4 vCPUs (AMD EPYC).", "VASP, r²SCAN single point, 37 runs (spin-polarised): from 5.2 min (6 atoms, 432 k-points, light settings) to 3.6 h (12 atoms, 210 k-points, light settings) on 16 vCPUs, summing to 28 h.", "VASP, r²SCAN single point (12 atoms, 384 k-points, spin-polarised): 39 min on 32 vCPUs (AMD EPYC).", "The learned potential PET-OMat, finite-difference Hessian to precondition DFT's relaxation, 5 runs: from 10 s (12 atoms) to 14 s (6 atoms) on 4 vCPUs (AMD EPYC), summing to 55 s.", "VASP, r²SCAN relaxation (6 atoms, 288 k-points, spin-polarised, 2 steps): 11 min on 16 vCPUs (AMD EPYC).", "VASP, r²SCAN relaxation, 3 runs (spin-polarised): from 22 min (6 atoms, 672 k-points, 3 steps) to 65 min (12 atoms, 384 k-points, 2 steps) on 32 vCPUs, summing to 2.1 h.", "VASP, r²SCAN single point, with its SCF unconverged, 3 runs (12 atoms, 210 k-points, spin-polarised, light settings): 4.6 to 5.7 h each on 16 vCPUs (AMD EPYC), summing to 15 h.", "VASP, check of an input that wasn't run, unfinished, 2 runs: 1 to 2 s each on 16 vCPUs (AMD EPYC).", "VASP, r²SCAN single point, unfinished (12 atoms, 210 k-points, spin-polarised, light settings): 6.0 h on 16 vCPUs (AMD EPYC).", "VASP, r²SCAN relaxation, unfinished (6 atoms, 288 k-points, spin-polarised): 6.0 h on 16 vCPUs (Intel Xeon).", "Together these used 982 vCPU-hours."]}}], "notes_on_the_results": {"notes": ["By their coarse meshes of k-points, the list's energies can be several meV off.", "The polarisation is averaged over about 0.1 eV, and is negative since it favours the minority spin.", "Another structure of this formula, one from Alexandria in space group Cmmm, lies 16 meV per atom below the crystal.", "This is the lowest state found from 33 collinear starts. The list's distances and energies, per Fe or Co atom, are from rougher runs with fewer k-points, on the structure relaxed from parallel spins. With the two compared states relaxed and with the full k-points, the best other state lies 124 meV per Fe or Co atom higher. The list leaves out further states, from +213 up."]}}